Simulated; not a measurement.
{"formula": "ScHf7", "space_group": "Immm", "property": "relaxed structure and formation energy", "method": {"name": "r²SCAN", "program": "dft", "known_error": "On alloys and other crystals with few anions or none in our tests, it missed measured formation enthalpies by 0.05 eV per atom and volumes by 1.5% on average. Its competing phases and elements may have used any of our builds. Put on one zero, their energies agreed within 0.13 meV per atom in nine of ten, but about one magnetic run in fifty ended in another state."}, "notes": ["A learned potential took the relaxation's first steps, and DFT finished it. No distortion of lower symmetry was looked for, except any that an order of spins or orbitals brings, so the crystal may be unstable against one.", "The values with spin–orbit coupling rest on a further run, with no atom moved. All the others leave it out.", "The hull is built from a list of measured and predicted phases of these elements, in the same method. Most of those were relaxed by a learned potential and then loosely by DFT, which in a few left the potential's cell as it was.", "In our tests the cohesive energies of 22 transition metals missed by 0.4 eV per atom on average, and a compound carries its elements' errors in proportion.", "The states at the Fermi level are averaged over about 0.1 eV.", "A label such as Hf1 counts that element's sites, in the structure's order.", "The formation energy is relative to hcp Sc (ferromagnetic in r²SCAN, unlike the real metal; the moments lower that metal by about 40 meV per Sc atom) and hcp Hf.", "Our list of phases has no other structure of this formula, so none was compared."], "structure": {"cell": {"a": 3.123, "b": 9.794, "c": 11.865}, "sites": [["Sc", "2a", 0, 0, 0], ["Hf", "2d", 0.5, 0, 0.5], ["Hf", "4j", 0.5, 0, 0.2473], ["Hf", "8l", 0, 0.2301, 0.369]], "relaxed_in": "r²SCAN", "before_relaxation": {"source": "a calculated one from the Alexandria database", "space_group": "Immm", "cell": {"a": 3.13, "b": 9.796, "c": 11.851}, "sites": [["Sc", "2a", 0, 0, 0], ["Hf", "2d", 0.5, 0, 0.5], ["Hf", "4j", 0.5, 0, 0.2467], ["Hf", "8l", 0, 0.2302, 0.3692]]}}, "values": {"formation_energy_eV_per_atom": 0.02, "energy_above_hull_meV_per_atom": 25, "cohesive_energy_eV_per_atom": 6.05, "band_gap_eV": 0.0, "states_at_fermi_level_per_eV_per_atom": 0.44, "unenhanced_sommerfeld_coefficient_mJ_per_K2_per_mol_of_atoms": 1.03, "density_g_per_cm3": 11.84, "volume_Å3_per_atom": 22.68, "magnetic_order": "none", "formation_energy_with_spin_orbit_eV_per_atom": 0.021, "band_gap_with_spin_orbit_eV": 0.0, "states_at_fermi_level_with_spin_orbit_per_eV_per_atom": 0.45, "dimensions_of_bonding": 3, "is_polar": false, "nearest_neighbours_Å": {"Hf–Hf": 2.98, "Sc–Sc": 3.12}, "neighbours": {"Sc": "2 Sc at 3.12 Å and 12 Hf (4 at 3.32 and 8 at 3.44 Å)", "Hf1": "12 Hf (2 at 3.00, 2 at 3.12 and 8 at 3.15 Å) [cuboctahedron]", "Hf2": "9 Hf at 2.98 to 3.12 Å and 2 Sc at 3.32 Å", "Hf3": "10 Hf at 2.98 to 3.25 Å and 2 Sc at 3.44 Å [anticuboctahedron]"}, "lowest_mixture_of_other_formulas": [{"formula": "ScHf5", "space_group": "P-62m", "share_of_atoms": 0.6, "formation_energy_eV_per_atom": -0.006, "structure_is_from": "the Materials Project"}, {"formula": "ScHf15", "space_group": "P-6m2", "share_of_atoms": 0.4, "formation_energy_eV_per_atom": -0.004, "structure_is_by_analogy": true}], "energy_above_that_mixture_meV_per_atom": 25}, "notes_on_the_results": {"notes": ["No lower state came from starting with parallel spins."]}, "run_times": {"relaxation_and_ground_state": ["The learned potential PET-MAD, first guess at the structure, which DFT may not use (8 atoms): 21 s on 4 vCPUs (AMD EPYC).", "r²SCAN single point, 5 runs (8 atoms): from 15 s (192 k-points, light settings) to 72 s (576 k-points) on 4 vCPUs (Intel Xeon), summing to 3.6 min.", "r²SCAN relaxation (8 atoms, 216 k-points, 6 steps): 20 s on 16 vCPUs (Intel Xeon).", "r²SCAN single point with band energies (8 atoms, 324 k-points, bands at 218 k-points): 10 s on 16 vCPUs (AMD EPYC).", "r²SCAN single point with density of states (8 atoms, 135 k-points, 1,080-point k-mesh for the density of states): 14 s on 16 vCPUs (AMD EPYC).", "r²SCAN+SOC single point with density of states (8 atoms, 135 k-points, 1,080-point k-mesh for the density of states): 73 s on 16 vCPUs (Intel Xeon).", "Together these used 47 vCPU-minutes."]}}